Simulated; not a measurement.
{"formula": "RbLiFe2I8", "space_group": "P-3", "property": "altermagnetism and spin splitting", "method": {"name": "r²SCAN+U+rVV10 (U = 2.5 eV on Fe)", "program": "dft", "known_error": "Its classing of a given order agreed with a second analysis for all 137 antiferromagnets in our tests, so it is as sure as the calculated order and structure."}, "notes": ["These values belong to the calculated collinear order, which may well not be the real one, and another order would have others.", "The values leave out spin–orbit coupling.", "The remaining notes are on the crystal's structure and ground state.", "In our tests on five chlorides and bromides, the gap in r²SCAN with a U was up to 1.5 eV too narrow.", "With spin–orbit coupling a gap in r²SCAN+U+rVV10 is usually too narrow, so it needn't be nearer the real one than the gap without.", "r²SCAN+U+rVV10 can choose the wrong magnetic order, or give one to a crystal that really has none."], "caution": "The crystal's structure or ground state is in some doubt; see the notes after the results.", "structure": {"cell": {"a": 7.204, "c": 10.218}, "sites": [["Rb", "1a", 0, 0, 0], ["Li", "1b", 0, 0, 0.5], ["Fe", "2d", "1/3", "2/3", 0.252], ["I", "2d", "1/3", "2/3", 0.0024], ["I", "6g", -0.0057, 0.3267, 0.3269]], "relaxed_in": "r²SCAN+U+rVV10 (U = 2.5 eV on Fe)", "starting_structure": "a calculated one from the Alexandria database"}, "values": {"is_altermagnet": false, "largest_spin_moment_within_a_sphere_μB": 3.82}, "ground_state": {"method": "r²SCAN+U+rVV10", "program": "dft", "energy_above_hull_meV_per_atom": 55, "magnetic_order": "antiferromagnetic"}, "notes_on_the_results": {"notes": ["In the calculated order, spins are opposed in 2/3 of the Fe–Fe pairs at 6.56 Å and in 2/3 at 6.62 Å. The real crystal's pattern can be another.", "It isn't an altermagnet, since a translation takes one spin's atoms to the other's, which makes the two spins' bands the same at every k-point. None of the orders that were searched is one.", "The remaining notes are on the crystal's structure and ground state.", "In its magnetic order, a distortion shifts atoms by up to 0.01 Å, which is averaged out in the structure that is given.", "The ground state's band edges weren't searched for again with spin–orbit coupling, so its gap with that may be too wide."]}}